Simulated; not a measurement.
{"formula": "FeCo3Al4", "space_group": "P4/mmm", "property": "magnetic moments under pressure", "method": {"name": "r²SCAN, from cells of slightly less and more volume with the shape and atoms relaxed, at 0 K", "program": "dft", "known_error": "In our tests of r²SCAN on three strongly magnetic metals, the net moment's fall with pressure was within 12% of the measured one in two of them, but three times too small in YFe₂, and in 29 crystals whose d ln m/d ln V was 1 or more, another meta-GGA found no magnetic order in half, and typically differed by a factor of two in the rest."}, "notes": ["The remaining notes are on the crystal's structure and ground state.", "r²SCAN puts the magnetic metals Cr, Fe and Co too low in energy beside many of their compounds, so one that has been made can seem unstable, most of all where that element is among its competing phases.", "r²SCAN can give a metal moments that are too large, or that the real one lacks, and can choose the wrong order."], "values": {"log_moment_slope_with_log_volume": 2.91, "hydrostatic_bulk_modulus_GPa": 161}, "structure": {"cell": {"a": 2.796, "c": 11.934}, "sites": [["Fe", "1a", 0, 0, 0], ["Co", "1b", 0, 0, 0.5], ["Co", "2g", 0, 0, 0.2575], ["Al", "2h", 0.5, 0.5, 0.1355], ["Al", "2h", 0.5, 0.5, 0.3783]], "relaxed_in": "r²SCAN", "starting_structure": "a calculated one from the Alexandria database"}, "ground_state": {"method": "r²SCAN", "program": "dft", "energy_above_hull_meV_per_atom": 9, "magnetic_order": "antiferromagnetic"}, "notes_on_the_results": {"notes": ["With 2% less and more volume (steps of 0.02 in ln V), and the shape and atoms relaxed, in the same magnetic order, the pressure changes by +3.38 and −3.07 GPa, which is a bulk modulus of 161 GPa. Each 1% of volume changes a by 0.28% and c by 0.43%.", "The integral of the spin density's size, which is 0.56 μB per atom, changes by −5.72% when squeezed and by +5.93% when stretched, so d ln m/d ln V is 2.91."]}, "run_times": {"this_property": ["r²SCAN relaxation in a fixed cell, 5 runs (16 atoms, 486 k-points, spin-polarised): from 14 s (1 step) to 29 s (4 steps) on 16 vCPUs (AMD EPYC), summing to 93 s."]}}